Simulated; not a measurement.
{"formula": "BaAu2InSe4", "space_group": "I222", "property": "electric field gradients and quadrupole couplings", "method": {"name": "r²SCAN+rVV10", "program": "dft", "known_error": "These runs use's own PAW data, which differ from the ground state's."}, "notes": ["The gradients are for atoms at rest. Vzz is the tensor's principal value of largest size. A coupling is the size of eQVzz/h, for the isotope's tabulated quadrupole moment Q (Stone, IAEA, INDC(NDS)-0833, 2021).", "Spin–orbit coupling is left out, which can move the gradients at and beside Au and In. In our tests it moved some heavy elements' by next to nothing, and Bi's in Bi₂Se₃ by over half."], "caution": "Some of these results are doubtful; see the notes after them.", "structure": {"cell": {"a": 7.076, "b": 7.311, "c": 8.294}, "sites": [["Ba", "2a", 0, 0, 0], ["Au", "4j", 0, 0.5, 0.1724], ["In", "2c", 0, 0, 0.5], ["Se", "8k", 0.2149, 0.2028, 0.3202]], "relaxed_in": "r²SCAN+rVV10", "starting_structure": "a calculated one from the Alexandria database"}, "values": {"sites": {"Ba": {"Vzz_1e21_V_per_m2": -0.97, "asymmetry": 0.79, "isotope": "137Ba", "quadrupole_coupling_size_MHz": 5.54, "highest_NQR_line_MHz": 3.05}, "Au": {"Vzz_1e21_V_per_m2": -22.9, "asymmetry": 0.1, "Vzz_axis": "towards a neighbouring Se", "isotope": "197Au", "quadrupole_coupling_size_MHz": 302, "highest_NQR_line_MHz": 151}, "In": {"Vzz_1e21_V_per_m2": -0.59, "asymmetry": 0.76, "isotope": "115In", "quadrupole_coupling_size_MHz": 11.1, "highest_NQR_line_MHz": 1.76}, "Se": {"Vzz_1e21_V_per_m2": -30.3, "asymmetry": 0.51}}}, "ground_state": {"method": "r²SCAN+rVV10", "program": "dft", "energy_above_hull_meV_per_atom": 55, "magnetic_order": "none"}, "notes_on_the_results": {"notes": ["Among the atoms of Au, Vzz lies along 2 different directions.", "By Löwdin's projections in the DFT code, Au's d orbitals hold 9.66 electrons, and dxy + dx²−y² − (dxz + dyz)/2 − dz² is +0.22, with z along the axis of Vzz. These counts move charge from anions to cations, so they compare only between sites with like neighbours, and to about 0.03 electron. A positive imbalance makes Vzz more positive, but uneven p orbitals, which aren't counted, often outweigh it.", "The gradient at Au is less sure than the known error says. Those of linear gold(I) were 11 to 38% too small, and those of square-planar gold(III) up to 1.9 mm/s off, most of all where the measured one is near zero.", "At Ba, In and Se, a coarser mesh of k-points may change the gradient by up to a quarter, or by 0.04 × 10²¹ V/m² where it is small."]}, "run_times": {"this_property": ["r²SCAN+rVV10 single point with electric field gradients (8 atoms, 2,000 k-points): 2.2 min on 4 vCPUs (Intel Xeon).", "r²SCAN+rVV10 single point with electric field gradients on a coarser k-mesh as a check (8 atoms, 10×10×10 k-mesh): 2.5 min on 4 vCPUs (Intel Xeon).", "r²SCAN+rVV10 single point (8 atoms, 432 k-points): 18 s on 16 vCPUs (AMD EPYC).", "Together these used 23 vCPU-minutes."]}}